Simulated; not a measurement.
{"formula": "Cs3PaNp2S6", "space_group": "C2/m", "property": "band gap", "method": {"name": "HSE06, without phonons or spin–orbit coupling", "program": "dft", "known_error": "In our tests HSE06 left no gap in two magnets that are measured to have one of about 1 eV or more."}, "notes": ["The calculation keeps the crystal's symmetry, so it could miss a gap that needs orbitals or charges to order, or atoms to pair.", "The remaining notes are on the crystal's structure and ground state.", "Few compounds of Pa have been made, so a missing competing phase is likelier than usual.", "A partly filled 5f shell has several states in r²SCAN, and a calculation can end in one that is up to 0.1 eV per atom above the lowest, with another gap and another ranking of the magnetic orders.", "The ground state's moments on protactinium and neptunium are the spins alone, without the orbital moments that spin–orbit coupling brings. The real moments on protactinium and neptunium, and their order, may be quite different, or they may vanish.", "r²SCAN puts the filled 5f levels of protactinium and neptunium too high and the empty ones too low, which can close a gap.", "r²SCAN+rVV10 can give a metal moments that are too large, or that the real one lacks, and can choose the wrong order."], "values": {"band_gap_eV": 0.0}, "structure": {"cell": {"a": 7.154, "b": 12.408, "c": 8.404, "beta": 106.4}, "sites": [["Cs", "2a", 0, 0, 0], ["Cs", "4g", 0, 0.3313, 0], ["Pa", "2d", 0, 0.5, 0.5], ["Np", "4h", 0, 0.1668, 0.5], ["S", "4i", 0.2378, 0, 0.6879], ["S", "8j", 0.2259, 0.3367, 0.6868]], "relaxed_in": "r²SCAN+rVV10", "starting_structure": "a calculated one from the Alexandria database"}, "ground_state": {"method": "r²SCAN+rVV10", "program": "dft", "energy_above_hull_meV_per_atom": 9, "band_gap_eV": 0.0, "band_gap_with_spin_orbit_eV": 0.0, "magnetic_order": "antiferromagnetic"}, "run_times": {"this_property": ["HSE06 single point with band energies, 2 runs (24 atoms, 20 k-points, bands at 7 k-points, spin-polarised): 39 min to 1.8 h each on 32 vCPUs (Intel Xeon).", "PBEsol+U single point, 3 runs (24 atoms, 4 k-points, spin-polarised): 36 s to 5.5 min each on 4 vCPUs (Intel Xeon), summing to 11 min.", "PBEsol+U search for the lowest filling of the orbitals (24 atoms, 4 k-points, spin-polarised, light settings): 6.1 min on 4 vCPUs (Intel Xeon).", "HSE06 single point with band energies, with its SCF unconverged, 4 runs (24 atoms, 20 k-points, bands at 7 k-points, spin-polarised): 5.5 to 10 min each on 32 vCPUs (Intel Xeon), summing to 35 min.", "Together these used 99 vCPU-hours."]}}